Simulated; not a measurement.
{"formula": "Ru2NbSn", "space_group": "I4/mmm", "property": "Mössbauer parameters", "of": {"nucleus": "119Sn"}, "method": {"name": "r²SCAN", "program": "dft", "known_error": "In our tests its isomer shifts missed 27 measured ones by 0.12 mm/s on average, and its splittings were typically a quarter off, and too large for tin(II)."}, "notes": ["The parameters are for atoms at rest. Velocities are for the γ ray of 23.87 keV. The splitting has the sign of eQVzz, for the excited level's tabulated quadrupole moment Q of −132 mb (Stone, IAEA, INDC(NDS)-0833, 2021).", "The isomer shift is against CaSnO₃ or SnO₂, from the density at the nucleus by a straight line that is fitted to the measured shifts of 27 sites. How well it ranks similar crystals hasn't been tested.", "Spin–orbit coupling is left out, which can move the gradients at and beside Sn. In our tests it moved some heavy elements' by next to nothing, and Bi's in Bi₂Se₃ by over half."], "structure": {"cell": {"a": 4.299, "c": 6.94}, "sites": [["Ru", "4d", 0, 0.5, 0.25], ["Nb", "2a", 0, 0, 0], ["Sn", "2b", 0, 0, 0.5]], "relaxed_in": "r²SCAN", "starting_structure": "a calculated one from the Open Quantum Materials Database"}, "values": {"sites": {"Sn": {"isomer_shift_mm_per_s": 1.25, "quadrupole_splitting_mm_per_s": -0.19, "Vzz_1e21_V_per_m2": 2.24, "asymmetry": 0, "Vzz_axis": "along c"}}}, "ground_state": {"method": "r²SCAN", "program": "dft", "energy_above_hull_meV_per_atom": 21, "magnetic_order": "none"}, "notes_on_the_results": {"notes": ["By Löwdin's projections, Sn's valence shell holds 1.22 s and 2.84 p electrons, of which the p orbital along the axis of Vzz holds 0.94 electrons, and the two across it 0.95 each on average. These counts move charge from anions to cations, so they compare only between sites with like neighbours, and to about 0.03 electron. In our tests an imbalance of under 0.2 electron followed the gradient poorly. In a few test crystals an s electron was worth about +3.6 mm/s of shift, and a p electron −0.4."]}, "run_times": {"this_property": ["r²SCAN single point with electric field gradients (4 atoms, 16,000 k-points): 16 s on 16 vCPUs (AMD EPYC).", "r²SCAN single point with electric field gradients (4 atoms, 19×19×19 k-mesh): 28 s on 4 vCPUs (AMD EPYC).", "r²SCAN single point (4 atoms, 3,456 k-points): 17 s on 4 vCPUs (AMD EPYC).", "Together these used 7.3 vCPU-minutes."]}}